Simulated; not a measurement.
{"formula": "P2Te4O13", "space_group": "P2_1/c", "property": "one free layer's structure and bands, and the energy to peel it off the crystal", "method": {"name": "r²SCAN+rVV10, with HSE06 for the gap that is marked so", "program": "dft", "known_error": "In our tests its exfoliation energies lay within the wide scatter of measurements for three crystals and 35% under the one measurement for a fourth, the gaps of 11 monolayers were on average a fifth narrower than tunnelling spectra give on a substrate (which itself narrows them), and the ionisation energies of three dichalcogenides were within 0.15 eV of the usual values on a substrate, so that with the narrow gaps their affinities came out 0.4 to 0.6 eV too large, while wide-gap BN's ionisation energy was 1.5 eV too small. Those tests were all without HSE06."}, "notes": ["X lies along the layer's a, and Y along its b.", "The layer's other figures leave out spin–orbit coupling.", "The shortest contact between the crystal's layers is Te–O.", "The layer was relaxed with about 14 Å of vacuum between its images, keeping its symmetry, and wasn't tested for distortions or unstable vibrations. Its cell is converged to about 0.3% by its stress, with any steps made between relaxations in fixed cells.", "The space group and the ground state are the bulk crystal's, as are the sizes of the errors in the later notes, though their warnings about the method hold for the layer too.", "The remaining notes are on the crystal's structure and ground state.", "The gap in r²SCAN+rVV10 is typically 20 to 30% too narrow, by our tests."], "caution": "Some of these results are doubtful; see the notes after them.", "structure": {"free_layer": {"layer_group_in_its_standard_setting": "p2_1/b11", "cell": {"a": 4.587, "b": 23.181, "gamma": 90.0}, "columns": ["element", "x", "y", "height_Å"], "atoms": [["P", 0.7189, 0.4548, -5.21], ["P", 0.7811, 0.9548, -5.21], ["P", 0.7363, 0.6237, -2.472], ["P", 0.7637, 0.1237, -2.472], ["P", 0.2363, 0.8763, 2.472], ["P", 0.2637, 0.3763, 2.472], ["P", 0.2189, 0.0452, 5.21], ["P", 0.2811, 0.5452, 5.21], ["Te", 0.2481, 0.5469, -4.207], ["Te", 0.2519, 0.0469, -4.207], ["Te", 0.1948, 0.9214, -2.59], ["Te", 0.3052, 0.4214, -2.59], ["Te", 0.1802, 0.7167, -1.107], ["Te", 0.3198, 0.2167, -1.107], ["Te", 0.1924, 0.5745, -0.127], ["Te", 0.3076, 0.0745, -0.127], ["Te", 0.6924, 0.9255, 0.127], ["Te", 0.8076, 0.4255, 0.127], ["Te", 0.6802, 0.7833, 1.107], ["Te", 0.8198, 0.2833, 1.107], ["Te", 0.6948, 0.5786, 2.59], ["Te", 0.8052, 0.0786, 2.59], ["Te", 0.7481, 0.9531, 4.207], ["Te", 0.7519, 0.4531, 4.207], ["O", 0.6653, 0.9334, -6.464], ["O", 0.8347, 0.4334, -6.464], ["O", 0.5134, 0.5107, -5.44], ["O", 0.9866, 0.0107, -5.44], ["O", 0.5375, 0.4125, -4.333], ["O", 0.9625, 0.9125, -4.333], ["O", 0.5363, 0.9777, -4.189], ["O", 0.9637, 0.4776, -4.189], ["O", 0.5898, 0.6047, -3.794], ["O", 0.9102, 0.1047, -3.794], ["O", 0.1016, 0.0037, -2.728], ["O", 0.3984, 0.5037, -2.728], ["O", 0.5839, 0.1783, -2.714], ["O", 0.9161, 0.6783, -2.714], ["O", 0.5567, 0.0736, -2.058], ["O", 0.9433, 0.5736, -2.058], ["O", 0.662, 0.4051, -1.73], ["O", 0.838, 0.9051, -1.73], ["O", 0.5038, 0.6346, -1.397], ["O", 0.9962, 0.1346, -1.397], ["O", 0.1611, 0.4502, -0.72], ["O", 0.3389, 0.9502, -0.72], ["O", 0.664, 0.2588, -0.696], ["O", 0.836, 0.7588, -0.696], ["O", 0.039, 0.6525, -0.056], ["O", 0.461, 0.1525, -0.056], ["O", 0.539, 0.8475, 0.056], ["O", 0.961, 0.3475, 0.056], ["O", 0.164, 0.2412, 0.696], ["O", 0.336, 0.7412, 0.696], ["O", 0.6611, 0.0498, 0.72], ["O", 0.8389, 0.5498, 0.72], ["O", 0.0038, 0.8654, 1.397], ["O", 0.4962, 0.3654, 1.397], ["O", 0.162, 0.0949, 1.73], ["O", 0.338, 0.5949, 1.73], ["O", 0.0567, 0.4264, 2.058], ["O", 0.4433, 0.9264, 2.058], ["O", 0.0839, 0.3217, 2.714], ["O", 0.4161, 0.8217, 2.714], ["O", 0.6016, 0.4963, 2.728], ["O", 0.8984, 0.9963, 2.728], ["O", 0.0898, 0.8953, 3.794], ["O", 0.4102, 0.3953, 3.794], ["O", 0.0363, 0.5224, 4.189], ["O", 0.4637, 0.0224, 4.189], ["O", 0.0375, 0.0875, 4.333], ["O", 0.4625, 0.5875, 4.333], ["O", 0.0134, 0.9893, 5.44], ["O", 0.4866, 0.4893, 5.44], ["O", 0.1653, 0.5666, 6.464], ["O", 0.3347, 0.0666, 6.464]], "relaxed_in": "r²SCAN+rVV10"}, "bulk_crystal": {"cell": {"a": 11.198, "b": 4.645, "c": 22.442, "beta": 117.17}, "sites": [["P", "4e", 0.1365, 0.2425, 0.4426], ["P", "4e", 0.3025, 0.2184, 0.1775], ["Te", "4e", 0.0091, 0.6916, 0.8106], ["Te", "4e", 0.1821, 0.737, 0.5598], ["Te", "4e", 0.3491, 0.7009, 0.925], ["Te", "4e", 0.4778, 0.1979, 0.8491], ["O", "4e", 0.0113, 0.0642, 0.3982], ["O", "4e", 0.0414, 0.6677, 0.2346], ["O", "4e", 0.1057, 0.1291, 0.9982], ["O", "4e", 0.1653, 0.0208, 0.9042], ["O", "4e", 0.182, 0.0141, 0.1292], ["O", "4e", 0.194, 0.5615, 0.8473], ["O", "4e", 0.2585, 0.0398, 0.4794], ["O", "4e", 0.2702, 0.1856, 0.7322], ["O", "4e", 0.3073, 0.0259, 0.6334], ["O", "4e", 0.3505, 0.5921, 0.5721], ["O", "4e", 0.4036, 0.6558, 0.3555], ["O", "4e", 0.4349, 0.0536, 0.203], ["O", "4e", 0.4353, 0.1551, 0.4246]], "relaxed_in": "r²SCAN+rVV10", "starting_structure": "a measured one from the Crystallography Open Database"}}, "values": {"exfoliation_energy_meV_per_Å2": 61.2, "exfoliation_energy_meV_per_atom": 87, "exfoliation_energy_without_relaxing_the_layer_meV_per_Å2": 80.2, "layer_band_gap_eV": 3.6, "layer_gap_is_direct": true, "layer_valence_top_at": "a point 0.9 of the way from Γ to X", "layer_conduction_bottom_at": "a point 0.9 of the way from Γ to X", "layer_band_gap_hse06_eV": 4.51, "layer_band_gap_with_spin_orbit_eV": 3.54, "layer_ionisation_energy_eV": 8.55, "layer_electron_affinity_eV": 4.96, "layer_magnetic_order": "none", "layer_thickness_between_outermost_nuclei_Å": 12.93, "layer_strain_when_freed_percent": {"least": -1.2, "greatest": -0.8}, "layer_spacing_in_the_crystal_Å": 9.57, "shortest_contact_between_layers_Å": 2.59}, "ground_state": {"method": "r²SCAN+rVV10", "program": "dft", "energy_above_hull_meV_per_atom": 0, "magnetic_order": "none"}, "notes_on_the_results": {"notes": ["Where the edges lie is less sure than the gap, since other valleys may come close.", "In HSE06, by the DFT code, at the same positions and without spin–orbit coupling, the layer's gap is 4.51 eV, direct or nearly so. The crystal's gap in HSE06 is 4.51 eV.", "In the DFT code's r²SCAN+rVV10, the layer's gap is 3.54 eV with spin–orbit coupling and 3.60 eV without."]}, "run_times": {"this_property": ["r²SCAN+rVV10 single point, 12 runs (76 atoms): from 15 s (15 k-points) to 29 s (5 k-points, cell with vacuum) on 16 vCPUs (AMD EPYC), summing to 4.1 min.", "r²SCAN+rVV10 relaxation in a fixed cell, 4 runs (76 atoms, 5 k-points, cell with vacuum): from 55 s (9 steps) to 60 s (8 steps) on 16 vCPUs (AMD EPYC), summing to 3.8 min.", "r²SCAN+rVV10 single point with band energies, 6 runs (76 atoms, 5 k-points, cell with vacuum): from 51 s (bands at 18 k-points) to 89 s (bands at 20 k-points) on 16 vCPUs (AMD EPYC), summing to 6.8 min.", "HSE06 single point with band energies (76 atoms, 4 k-points, bands at 1 k-point, cell with vacuum): 2.1 min on 32 vCPUs (AMD EPYC).", "HSE06 single point with band energies (76 atoms, 6 k-points, bands at 1 k-point): 1.9 min on 32 vCPUs (Intel Xeon).", "r²SCAN+rVV10+SOC single point with band energies (76 atoms, 5 k-points, bands at 15 k-points, cell with vacuum): 3.8 min on 16 vCPUs (AMD EPYC).", "Together these used 7.1 vCPU-hours."]}}